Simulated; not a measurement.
{"formula": "PdAu2Ga3", "space_group": "Pmc2_1", "property": "plasma frequency and Fermi velocity", "method": {"name": "r²SCAN", "program": "The DFT code and BoltzTraP2 26.3.1", "known_error": "In our tests on 28 metals, its plasma frequencies missed the measured ones by 13% in the median and were mostly too high, most of all in the magnets Fe and FeSn, at 1.7 and 2.6 times the measured."}, "notes": ["BoltzTraP2 interpolated the bands from 432 irreducible k-points. The sums over the Fermi surface are at 300 K, without spin–orbit coupling. The plasma frequency is Drude's, unscreened. All electrons are taken to have one mean free path λ, which isn't calculated. Correlations that make electrons heavier are left out."], "values": {"plasma_frequency_eV": 5.28, "rms_fermi_velocity_1e5_m_per_s": 9.16, "resistivity_times_mean_free_path_1e-16_ohm_m2": 17.4, "lowest_plasma_frequency_eV": 3.4, "highest_plasma_frequency_eV": 6.04, "resistivity_times_mean_free_path_along_best_axis_1e-16_ohm_m2": 13.5, "resistivity_times_mean_free_path_along_worst_axis_1e-16_ohm_m2": 37.7}, "structure": {"cell": {"a": 3.702, "b": 9.278, "c": 5.856}, "sites": [["Pd", "2a", 0, 0.1058, 0], ["Au", "2a", 0, 0.208, 0.4891], ["Au", "2b", 0.5, 0.4582, 0.507], ["Ga", "2a", 0, 0.3746, 0.8374], ["Ga", "2b", 0.5, 0.0521, 0.6961], ["Ga", "2b", 0.5, 0.2711, 0.1698]], "relaxed_in": "r²SCAN", "starting_structure": "a calculated one from the Alexandria database"}, "ground_state": {"method": "r²SCAN", "program": "dft", "energy_above_hull_meV_per_atom": 30, "magnetic_order": "none"}, "notes_on_the_results": {"notes": ["The plasma frequency is 6.04 eV along a, 5.96 along c and 3.40 along b, with a root mean square of 5.28. On their own k-mesh, these sums have 0.21 states per eV and atom at the Fermi level.", "The resistivity times λ is 13.5 × 10⁻¹⁶ Ω m² along c, 13.9 along a and 37.7 along b, with a harmonic mean of 17.4."]}, "run_times": {"this_property": ["r²SCAN single point with band energies, 5 runs (12 atoms, 210 k-points): from 18 s (bands at 80 k-points) to 52 s (bands at 320 k-points) on 16 vCPUs (AMD EPYC), summing to 2.8 min.", "BoltzTraP2, band interpolation and Boltzmann transport, 3 runs (12 atoms, 6 bands): from 14 s (80 irreducible k-points) to 16 s (432 irreducible k-points) on 4 vCPUs (AMD EPYC), summing to 44 s.", "Together these used 48 vCPU-minutes."]}}